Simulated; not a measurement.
{"formula": "LaInO3", "space_group": "Pnma", "property": "dielectric response", "method": {"name": "r²SCAN perturbation theory, at 0 K", "program": "dft", "known_error": "In our tests against measurements, in r²SCAN, electronic permittivities of main-group and closed-shell compounds were typically 4% too high (65 crystals), and static ones from 20 to 40 were 16% off (20, mostly measured at room temperature)."}, "notes": ["The indices and the reflectance, at normal incidence, hold well below the gap and above the vibrations, and the polarisability is by Clausius and Mossotti's relation. A single permittivity is a mean over directions, and the single index and the reflectance follow from the mean electronic permittivity. The principal indices are listed lowest first, and the birefringence is their spread.", "Tensors have x along a and y in the plane of a and b, and a Born tensor is that of the atom at its site's listed position, with a row for each direction of the field. An element's sites are numbered in the structure's order.", "The listed frequencies are harmonic, at Γ and transverse, with each degenerate set given once. Stability away from Γ wasn't calculated.", "The remaining notes are on the crystal's structure and ground state.", "The gap in r²SCAN is typically 20 to 30% too narrow, by our tests."], "caution": "The crystal's structure or ground state is in some doubt; see the notes after the results.", "values": {"static_permittivity": 24.6, "electronic_permittivity": 4.48, "ionic_permittivity": 20.1, "refractive_index": 2.12, "principal_refractive_indices": [2.096, 2.126, 2.13], "birefringence": 0.034, "reflectance_below_the_gap": 0.128, "electronic_polarisability_Å3_per_formula_unit": 9.03, "static_permittivity_tensor": [[22.2, 0, 0], [0, 27.5, 0], [0, 0, 24.1]], "electronic_permittivity_tensor": [[4.52, 0, 0], [0, 4.39, 0], [0, 0, 4.54]], "born_charges_e": [{"site": "La", "mean": 4.15, "tensor": [[4.27, 0, 0.15], [0, 3.84, 0], [0.33, 0, 4.34]]}, {"site": "In", "mean": 3.37, "tensor": [[3.39, -0.14, 0.1], [-0.07, 3.38, 0.08], [0.11, 0.1, 3.35]]}, {"site": "O1", "mean": -2.54, "tensor": [[-2.31, 0, -0.45], [0, -2.54, 0], [-0.46, 0, -2.78]]}, {"site": "O2", "mean": -2.49, "tensor": [[-2.68, 0.2, 0.06], [0.27, -2.34, 0], [0.03, 0.01, -2.45]]}], "infrared_active_frequencies_cm-1": [98, 107, 108, 126, 138, 148, 181, 194, 195, 214, 223, 234, 246, 252, 260, 307, 325, 342, 363, 455, 480, 503, 508, 512, 543], "permittivity_that_each_adds": [0.65, 0.17, 2.64, 2.0, 2.69, 1.0, 0.65, 0.52, 1.4, 1.35, 0.16, 0.04, 0.23, 2.56, 0.53, 0.01, 1.37, 1.47, 0.16, 0.0, 0.11, 0.03, 0.1, 0.19, 0.09], "other_optical_frequencies_cm-1": [75, 100, 104, 112, 120, 124, 124, 136, 150, 180, 182, 201, 216, 236, 252, 264, 301, 308, 328, 358, 383, 383, 387, 400, 402, 417, 481, 488, 525, 562, 602, 611], "highest_polar_longitudinal_frequency_cm-1": 609}, "measured": ["The measured static permittivity is 24.6, along c, by capacitance measurements, on a single crystal (Galazka et al., Physica Status Solidi A, 2021). In this crystal's measurements the axes have been renamed where needed, so that a, b and c should be those of about 5.94, 8.22 and 5.72 Å. The papers and the calculated cell may name them otherwise.", "A static permittivity can change greatly with temperature where a phonon is soft.", "Measured: static permittivity 23.7 (orthorhombic perovskite, single crystal)."], "structure": {"cell": {"a": 5.949, "b": 8.252, "c": 5.734}, "sites": [["La", "4c", 0.0533, 0.25, 0.4845], ["In", "4a", 0, 0, 0], ["O", "4c", 0.4552, 0.25, 0.6129], ["O", "8d", 0.1984, 0.5598, 0.6961]], "relaxed_in": "r²SCAN", "starting_structure": "a measured one from the Crystallography Open Database"}, "ground_state": {"method": "r²SCAN", "program": "dft", "energy_above_hull_meV_per_atom": 0, "magnetic_order": "none"}, "notes_on_the_results": {"notes": ["Of the 20.1 that the ions add to the mean permittivity, 2.69 comes from the vibration at 138 cm⁻¹ (kinetic energy 45% La, 31% In and 24% O), 2.64 from that at 108 cm⁻¹ (54% In and 39% O) and 2.56 from that at 252 cm⁻¹ (59% O and 32% In). The lowest vibration that adds 0.1 or more is at 98 cm⁻¹ (65% La and 29% In), and adds 0.65. The polar vibrations' mean frequency, weighted by what each adds and taken over inverse squares, is 158 cm⁻¹.", "The lowest optical vibration's kinetic energy is 61% La, 21% In and 18% O, and the highest one's 100% O.", "The structure's symmetry forbids piezoelectricity.", "The remaining notes are on the crystal's structure and ground state.", "Only estimates put some other structures of this formula higher, so one may still be lower. They rest partly on a stored DFT result in the DFT code's r²SCAN, and partly on structures that a learned potential relaxed, and DFT didn't."]}, "run_times": {"this_property": ["r²SCAN DFPT Γ-point phonons, permittivity and Born charges with their ground state (20 atoms, 36 k-points, 144-point k-mesh for the field's response in a reduced basis): 4.4 min on 16 vCPUs (AMD EPYC)."]}}